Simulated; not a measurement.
{"formula": "Na2Mg3H8", "space_group": "C2/m", "property": "effective masses", "method": {"name": "r²SCAN without spin–orbit coupling or phonons, as the bare bands' conductivity masses, averaged over each edge's carriers at 300 K", "program": "The DFT code and BoltzTraP2 26.3.1", "known_error": "In our tests against HSE06 with spin–orbit coupling, r²SCAN's mean masses were 8% off for the electrons of 12 semiconductors and 13% off for the holes of nine, which were mostly too light."}, "notes": ["A carrier's mass is the harmonic mean over directions.", "The distance to the next band is the least at one k-point, among the states within 0.1 eV of the edge.", "Coordinates of k are in the reciprocal axes of the conventional cell.", "The remaining notes are on the crystal's structure and ground state.", "The gap in r²SCAN is typically 20 to 30% too narrow, by our tests."], "structure": {"cell": {"a": 10.968, "b": 6.069, "c": 5.086, "beta": 110.7}, "sites": [["Na", "4i", 0.2837, 0, 0.8465], ["Mg", "2a", 0, 0, 0], ["Mg", "4h", 0, 0.2612, 0.5], ["H", "4i", 0.0961, 0, 0.413], ["H", "4i", 0.3944, 0, 0.5513], ["H", "8j", 0.1037, 0.2175, 0.8925]], "relaxed_in": "r²SCAN", "starting_structure": "a calculated one from the Alexandria database"}, "values": {"electron_mass_mₑ": 0.56, "electron_masses_by_direction_mₑ": {"at 2° from the normal to the bc plane": 0.32, "along b": 0.87, "at 2° from c": 1.0}, "electron_density_of_states_mass_mₑ": 0.82, "effective_density_of_conduction_states_at_300_K_per_cm3": 1.9e+19, "conduction_bottom_at": "Γ", "distance_to_the_next_conduction_band_eV": 0.28, "hole_mass_mₑ": 1.7, "hole_masses_by_direction_mₑ": {"at 4° from a": 1.2, "along b": 1.4, "at 4° from the normal to the ab plane": 4.1}, "hole_density_of_states_mass_mₑ": 2.4, "effective_density_of_valence_states_at_300_K_per_cm3": 9.1e+19, "valence_top_at": "zone-boundary point k = (1, 0, 0)", "distance_to_the_next_valence_band_eV": 0.16}, "ground_state": {"method": "r²SCAN", "program": "dft", "energy_above_hull_meV_per_atom": 9, "magnetic_order": "none"}, "run_times": {"this_property": ["r²SCAN single point with band energies, 5 runs (13 atoms, 60 k-points): from 5 s (bands at 112 k-points) to 6 s (bands at 320 k-points) on 16 vCPUs (AMD EPYC), summing to 27 s.", "BoltzTraP2, band interpolation and Boltzmann transport (13 atoms, 5 bands, 634 irreducible k-points): 9 s on 4 vCPUs (Intel Xeon).", "Together these used 7.8 vCPU-minutes."]}}